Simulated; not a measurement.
{"formula": "BaCaTi2N4", "space_group": "P4mm", "property": "orbital make-up of the electronic states", "method": {"name": "r²SCAN, with Löwdin's projections of the states", "program": "our DFT code", "known_error": "In our tests on 61 crystals, our DFT code and VASP agreed within 0.05 eV on a centre and 1 point on a share nine times in ten, but another choice of orbitals often changes a share by 10 to 60% of itself, and typically moves a centre by 0.1 eV, or by 0.3 for an early metal's d and 0.7 for a metal's p."}, "notes": ["Our DFT code projects the states on free atoms' orbitals, made orthogonal by Löwdin's method, and our own script averages over energy, so counts and shares are approximate.", "A shell's centre is the mean energy of the middle 80% of its filled states, over all its element's atoms, and its marks are the means around their 10% and 90% points. Its count includes its share of the bonds, so a formally empty shell has one too.", "What a shell has below the lowest energy that is counted, as in the 2s bands of N, O and F, is left out, so its count can be short.", "Energies are from the valence-band top, and states are counted down to −12 eV, or −17 for Ba 5p. A shell may have gaps between its marks, so its centre is a mean and needn't be a level. Weight in a distant band can pull a mark far out, and the centre too.", "The shares of the highest filled and the lowest empty state are means over any states that are degenerate with them. Those within 0.3 eV can differ, since a flatter band nearby can outweigh that state.", "The rest of the states lies in shells that aren't named, such as most elements' outer s, or in no orbital, as between the atoms. Most metals' empty p shells aren't projected on, so their neighbours' counts and shares take in part of that weight.", "The empty d shells of Ba and Ca are projected on for the shares, and not for the counts.", "The d shells of Ba and Ca are wide enough to take in part of the neighbours' states, so their weight in the filled states can be too high.", "These states are calculated without spin–orbit coupling, which would split Ba 5p."], "structure": {"cell": {"a": 3.898, "c": 7.773}, "sites": [["Ba", "1a", 0, 0, 0], ["Ca", "1b", 0.5, 0.5, 0.3236], ["Ti", "1a", 0, 0, 0.5742], ["Ti", "1b", 0.5, 0.5, 0.744], ["N", "1a", 0, 0, 0.3398], ["N", "1b", 0.5, 0.5, 0.979], ["N", "2c", 0.5, 0, 0.6577]], "relaxed_in": "r²SCAN", "starting_structure": "a calculated one from the Open Quantum Materials Database"}, "values": {"filled_shells": {"Ba 5p": {"electrons_per_atom": 5.9, "centre_eV": -11.51, "lower_mark_eV": -13.3, "upper_mark_eV": -9.5}, "Ti 3d": {"electrons_per_atom": 2.3, "centre_eV": -2.71, "lower_mark_eV": -4.3, "upper_mark_eV": -1.2}, "N 2p": {"electrons_per_atom": 4.4, "centre_eV": -2.16, "lower_mark_eV": -4.0, "upper_mark_eV": -0.7}}, "shares_within_0.3_eV_of_the_valence_band_top_percent": {"N 2p": 83, "Ti 3d": 7, "Ca 3d": 2, "Ba 5d": 2, "the rest": 6}, "shares_within_0.3_eV_of_the_conduction_band_bottom_percent": {"Ti 3d": 91, "N 2p": 7, "Ca 3d": 1, "the rest": 1}, "shares_of_the_highest_filled_state_percent": {"N 2p": 84, "Ti 3d": 9, "Ba 5d": 1, "the rest": 6}, "shares_of_the_lowest_empty_state_percent": {"Ti 3d": 98, "Ca 3d": 1, "Ba 5d": 1, "the rest": 1}}, "ground_state": {"method": "r²SCAN", "program": "our DFT code", "energy_above_hull_meV_per_atom": 49, "magnetic_order": "none"}, "notes_on_the_results": {"notes": ["The highest energy at which Ba 5p holds most of the states is −10.05 eV, and the next band begins 4.95 eV above that.", "The remaining notes are on the crystal's structure and ground state.", "At its size, the gap in r²SCAN is typically 20 to 40% too narrow, by our tests, and can be under half the real one."]}, "run_times": {"this_property": ["Our DFT code, r²SCAN single point with density of states, 2 runs (8 atoms, 196 k-points, 1,372-point k-mesh for the density of states): 36 s each on 4 vCPUs (AMD EPYC).", "Of these, the runs added for the analysis of the shells (methods run: r²SCAN) used 2.4 vCPU-minutes.", "Of these, the runs added for the analysis of the band edges (methods run: r²SCAN) used 2.4 vCPU-minutes.", "A calculation may also rest on runs that weren't added for it."]}}